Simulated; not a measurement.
{"formula": "TaN", "space_group": "P-62m", "property": "dilute substitutional solute", "of": {"solute": "Sr", "on_the_site_of": "Ta"}, "method": {"name": "r²SCAN supercell, relaxed in a fixed cell and corrected for its strain", "program": "dft", "known_error": "In pure non-magnetic metals, plain r²SCAN missed 22 measured heats of solution by 0.13 eV on average and up to 0.5, 32 changes of volume by 0.6 Å³ and up to 3.8, with transition metals' the worst, and 18 bindings with a vacancy by 0.07 eV and up to 0.2, and all three heats at saturation were 0.3 to 0.7 eV too high; no compound was checked."}, "notes": ["One atom of Sr took the place of one of Ta in a supercell of 72 atoms that repeats every 10.2 Å, and the atoms were relaxed in the fixed cell. Each of two unlike sites was calculated.", "No site between the atoms was calculated. Each relaxation kept its starting symmetry, so a lower form with less would have been missed. Zero-point motion and the entropy of vibrations are left out.", "An element's sites are numbered in the order in which the structure lists them.", "The values leave out spin–orbit coupling."], "caution": "Some of these results are doubtful; see the notes after them.", "structure": {"cell": {"a": 5.201, "c": 2.908}, "sites": [["Ta", "1a", 0, 0, 0], ["Ta", "2d", "1/3", "2/3", 0.5], ["N", "3f", 0.3923, 0, 0]], "relaxed_in": "r²SCAN", "starting_structure": "a measured one from the Crystallography Open Database"}, "values": {"heat_of_solution_from_its_element_eV": null, "heat_of_solution_at_saturation_eV": null, "change_of_volume_Å3_per_solute_atom": null}, "ground_state": {"method": "r²SCAN", "program": "dft", "energy_above_hull_meV_per_atom": 0, "magnetic_order": "none"}, "notes_on_the_results": {"notes": ["With the Sr on Ta2, a check fails. The electrons or holes that it frees crowd the bands of so small a supercell, which can make its energy far too high. So the numbers below are only as calculated, and none counts as a value.", "Its heat of solution on Ta1 is 1.70 eV, counted from fcc Sr (space group Fm-3m, ferromagnetic in r²SCAN, unlike the real metal; the moments lower it by about 8 meV per atom). That is for the growth of the host that favours the solute most, with a chemical potential, counted from the element at 0 K, of −1.69 eV for Ta, in equilibrium with N₂ gas at 1000 K and 1 bar. It would be 1.77 eV on Ta2. At saturation the heat on Ta1 is 3.38 eV, with chemical potentials, counted from the elements at 0 K, of −0.38 eV for Sr and −0.39 eV for Ta, in equilibrium with solid Sr₂TaN₃ from the Materials Project. The higher that is, the less dissolves there. The other elements' sites weren't calculated, and may be cheaper.", "Relaxing moves the nearest atoms: 3 N by 0.24 Å outwards on average. By the cell's stress and the host's bulk modulus, each atom of Sr would swell the crystal by 6.9 Å³, or 61% of a mean atom's volume. For the fixed cell's strain, 0.04 eV has been taken off its energy there. For so large a misfit, larger cells changed the heats by up to 0.2 eV in our tests. No moment was put on the solute."]}, "run_times": {"this_property": ["Choice of a supercell: 3 s on 16 vCPUs (Intel Xeon).", "r²SCAN single point, 3 runs (6 atoms, 2,592 k-points): 24 to 29 s each on 4 vCPUs (AMD EPYC), summing to 80 s.", "r²SCAN single point, 4 runs (72 atoms): from 65 s (3×3×3 k-mesh, spin-polarised) to 3.7 min (6×6×6 k-mesh) on 16 vCPUs (AMD EPYC), summing to 8.7 min.", "r²SCAN relaxation in a fixed cell, 4 runs (72 atoms, 3×3×3 k-mesh): from 38 s (6 steps) to 58 s (5 steps) on 16 vCPUs, summing to 2.9 min.", "Together these used 3.2 vCPU-hours.", "Its runs, timed or not, include those on the perfect crystal, but not any shared ones behind its elements' energies and its competing phases."]}}